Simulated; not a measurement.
{"formula": "GdY2Cu3In3", "space_group": "Amm2", "property": "Bader charges", "method": {"name": "r²SCAN, with Bader's analysis of the density", "program": "our DFT code", "known_error": "In our tests on over 100 crystals, our DFT code's and VASP's mean charges of an element differed by 0.01 e in the median, and by about 0.3 e at most, in perchlorates, where our DFT code's match a calculation with all the electrons."}, "notes": ["Sites are numbered by element in the order of the structure's list, and are given only where an element's atoms differ by 0.05 e or more.", "A Bader charge is not an oxidation state: in a salt it's usually smaller, and in an alloy it also counts how the atoms share the space.", "Our own script averages the atoms' charges, and gives any maximum of the density on a bond between two like atoms of a non-metal or metalloid to those atoms.", "Electrons between the atoms, as in an electride, count as an atom's unless the density has a maximum there.", "The remaining notes are on the crystal's structure and ground state.", "r²SCAN can choose the wrong magnetic order in a metal."], "values": {"mean_charges_e": {"Gd": 1.43, "Y": 1.61, "Cu": -1.04, "In": -0.51}, "charges_of_unlike_sites_e": {"Cu1": -0.75, "Cu2": -1.18}, "mean_basin_volumes_Å3": {"Gd": 18.8, "Y": 16.5, "Cu": 20.8, "In": 25.1}}, "structure": {"cell": {"a": 3.923, "b": 12.924, "c": 7.477}, "sites": [["Gd", "2a", 0, 0, 0], ["Y", "4d", 0, 0.2053, 0.3836], ["Cu", "2a", 0, 0, 0.588], ["Cu", "4e", 0.5, 0.1674, 0.0884], ["In", "2b", 0.5, 0, 0.3358], ["In", "4e", 0.5, 0.127, 0.7146]], "relaxed_in": "r²SCAN", "starting_structure": "a calculated one from the Open Quantum Materials Database"}, "ground_state": {"method": "r²SCAN", "program": "our DFT code", "energy_above_hull_meV_per_atom": 0, "magnetic_order": "antiferromagnetic"}, "run_times": {"this_property": ["Our DFT code, r²SCAN single point with Bader charges (18 atoms, 256 k-points, spin-polarised): 2.1 min on 16 vCPUs (AMD EPYC)."]}}